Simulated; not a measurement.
{"formula": "Cu2NiF5", "space_group": "Cmcm", "property": "electric field gradients and quadrupole couplings", "method": {"name": "r²SCAN+U (U = 3 eV on Cu and 2.4 eV on Ni)", "program": "our DFT code", "known_error": "In our tests on 74 crystals, none a known magnet or with a U, 83 quadrupole couplings lay typically 10% from the measured ones, but small ones can be far off, and in four salts with nearly degenerate d orbitals Fe's Mössbauer splittings were mostly 1.6 to 3 times too large."}, "notes": ["The gradients are for atoms at rest. Vzz is the tensor's principal value of largest size. A coupling is the size of eQVzz/h, for the isotope's tabulated quadrupole moment Q (Stone, IAEA, INDC(NDS)-0833, 2021). A site's number counts its element's sites in the structure's order.", "The gradient at Ni is less sure than the known error says. In our repeats of gradients over 0.3 × 10²¹ V/m² that passed our other checks, our DFT code's and VASP's sizes differed by over a quarter at 17 of 48 sites of Ni and 12 of 44 of Ir, against 4% of all others.", "The gradients are those of the magnetic state, whose order, uneven filling of the orbitals or slight distortion can give a site a gradient or an asymmetry that the structure's symmetry forbids. Where it makes a site's atoms differ, the largest is given. An NQR line leaves out the hyperfine field of that order, which would split it.", "The remaining notes are on the crystal's structure and ground state.", "r²SCAN+U can choose the wrong magnetic order, or give one to a crystal that really has none."], "caution": "Some of these results are doubtful; see the notes after them.", "structure": {"cell": {"a": 3.996, "b": 10.244, "c": 10.014}, "sites": [["Cu", "8f", 0, 0.1356, 0.0771], ["Ni", "4c", 0, 0.7955, 0.25], ["F", "4c", 0, 0.2526, 0.25], ["F", "8f", 0, 0.0721, 0.6114], ["F", "8f", 0, 0.3369, 0.5967]], "relaxed_in": "r²SCAN+U (U = 3 eV on Cu and 2.4 eV on Ni)", "starting_structure": "a calculated one from the Alexandria database"}, "values": {"sites": {"Cu": {"Vzz_1e21_V_per_m2": -9.84, "asymmetry": 0.58, "Vzz_axis": "at 87° to its shortest bond (to F)", "isotope": "63Cu", "quadrupole_coupling_size_MHz": 52.3, "highest_NQR_line_MHz": 27.6}, "Ni": {"Vzz_1e21_V_per_m2": 4.52, "asymmetry": 0.27, "isotope": "61Ni", "quadrupole_coupling_size_MHz": 17.7, "highest_NQR_line_MHz": 8.97}, "F1": {"Vzz_1e21_V_per_m2": -3.36, "asymmetry": 0.99}, "F2": {"Vzz_1e21_V_per_m2": -8.39, "asymmetry": 0.56}, "F3": {"Vzz_1e21_V_per_m2": 8.18, "asymmetry": 0.93}}}, "ground_state": {"method": "r²SCAN+U", "program": "our DFT code", "energy_above_hull_meV_per_atom": 130, "magnetic_order": "ferromagnetic", "kind_of_order_is_decided_in_this_method": false}, "notes_on_the_results": {"notes": ["By Löwdin's projections, Cu's d orbitals hold 9.55 electrons, and dxy + dx²−y² − (dxz + dyz)/2 − dz² is −0.39, with z along the axis of Vzz. These counts move charge from anions to cations, so they compare only between sites with like neighbours, and to about 0.03 electron. A positive imbalance makes Vzz more positive, but uneven p orbitals, which aren't counted, often outweigh it.", "At Ni, F1, F2 and F3, a coarser mesh of k-points may change the gradient by up to a quarter, or by 0.04 × 10²¹ V/m² where it is small.", "Where the asymmetry is near 1, Vzz's sign and axis say little.", "The remaining notes are on the crystal's structure and ground state.", "The lowest calculated mixture of competing phases rests on the fitted energy of Cu, with which that metal's compounds are usually off by 0.1 eV for each of its atoms, and seldom by over 0.3. Alloys and other metal-rich compounds of Cu are left out in r²SCAN+U, and one of them might lower the mixture.", "The magnetic order is undecided, since the lowest states are too close to rank with confidence.", "The electrons with a U may settle in several states, and this is the lowest that a search found in this cell.", "The crystal comes out as a metal with its U, which suits insulators: a U favours moments, and an order of charges or orbitals that would open a gap can be missed."]}, "run_times": {"this_property": ["Our DFT code, r²SCAN+U single point with electric field gradients, 2 runs (16 atoms, spin-polarised): 43 s (450 k-points) and 80 s (960 k-points) on 16 vCPUs (AMD EPYC).", "Our DFT code, r²SCAN+U single point (16 atoms, 450 k-points, spin-polarised): 59 s on 16 vCPUs (AMD EPYC).", "Together these used 49 vCPU-minutes."]}}